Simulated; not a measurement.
{"reaction": "[Bi(C₆H₅O₂)(H₂O)₇]²⁺ ⇌ [Bi(C₆H₄O₂)(H₂O)₃]⁺ + 4 H₂O + H⁺", "what": "Loss of a proton from Bi(III) with 1 × catecholate, at a net charge of +2", "ligand": {"name": "catecholate", "as_a_neutral_molecule": "C₆H₆O₂", "SMILES_without_its_movable_protons,_and_with_its_donors_numbered": "[O-:1]c1ccccc1[O-:2]"}, "about": "An equilibrium in water at 25 °C and infinite dilution, of the sort that decides what wet etches, cleans and polishes dissolve and keep in solution. A complex here has one central atom, and is given in its lowest form found, with whatever number of bound waters that has. Ions and ligands are crossed to fill series, so many of these species would really precipitate, polymerise or react further, or form too slowly to be seen, and none of that is considered.", "series": ["Loss of a proton from M(III) with 1 × catecholate, at a net charge of +2", "Loss of a proton from Bi(III) with 1 × L, at a net charge of +2", "Loss of a proton from Bi(III) with n × catecholate, at a net charge of +4 − 2n", "Loss of a proton from Bi(III) with 1 × catecholate, at a net charge of q"], "method": {"solvent": "There are two models of the water, both inside a continuum. The fuller one gives each solute 12 explicit outer waters, beyond any that are bound to its centre. The other has no outer waters. The continuum has no hydrogen bonds, and hydrates small or highly charged ions too weakly, so without outer waters a reaction that neutralises charge is often too favourable by many powers of ten.", "structures": "The learned potential OrbMol-v2, with a cheap continuum and corrections from DFT, searched the number of bound waters, the donors, the protons' places, the shape and the conformation. The lowest forms were then relaxed in B3LYP-D4 by PySCF, in C-PCM water with SMD's radii, with def2-SVP on H to F, def2-TZVP on heavier atoms (less the main groups' f functions), and diffuse functions on N, chalcogens and halogens. They were ranked by their free energy in ωB97M-V, the main method, less 8 kJ/mol for each bound water, which is our estimate of its gain from outer waters. The lowest was given outer waters, as were any close second and any likely form with one or two more bound waters, which may last only among outer ones. The lowest of those was then taken, by that method and the potential's vibrations, or by DFT's own where those were in doubt. It's used in every method. The model with no outer waters uses the form from which that cluster was begun, which needn't be its own lowest. Except under its clusters, a species is described below as it is with no outer waters.", "outer_waters": "The learned potential searched about 250 arrangements of the outer waters on that form, and B3LYP-D4 relaxed the whole of the likeliest cluster in which the solute keeps its protons and ligands. Its vibrations are from one-sided differences of DFT's forces, less the potential's estimate of their anharmonic error. A solute X has the chemical potential of X(H₂O)₁₂, less that of (H₂O)₁₂ at a twelfth of the liquid's concentration. One minimum so stands for the liquid's many arrangements. Bound waters may come off as it relaxes, which leaves more than 12 outer ones, and those further ones are subtracted at water's own chemical potential. The solute's conformation isn't searched again among the waters, so it may keep an inner hydrogen bond that they would really open. A free ligand, or an ion with only water's ligands, usually has the mean of two or three independent searches. Any CCSD(T) value with outer waters is ωB97M-V's, plus what CCSD(T) changes in the reaction without them, in which each proton is for this counted as H₃O⁺ less H₂O. There is none if a species has another form among the waters.", "free_energies": "All methods share the terms for nuclear motion: a rigid rotor with B3LYP-D4's unscaled harmonic vibrations, from differences of its forces, with Grimme's free-rotor entropy for modes under about 100 cm⁻¹. Small imaginary wavenumbers, which waters' nearly free turns often give, count as real. The terms include the spin's multiplicity and the symmetry number, which for a complex and its clusters is that of its donors on the nearest ideal polyhedron, halved if it's chiral and its ligand isn't. A linear complex has the whole molecule's, if that is larger. Other forms, conformers and orbital degeneracy aren't counted. Solutes are at 1 mol/L, and water is the pure liquid.", "energies": "Final energies are single points by PySCF, in the def2-TZVPD basis with density fitting, in SMD's continuum of water at 25 °C, with SMD18's radii for Br and I and at least 2 Å for each metal. Elements past Kr have def2's scalar-relativistic core potentials, and there is no other relativity, no spin–orbit coupling and no counterpoise correction. The second continuum is C-PCM, with 1.2 times the van der Waals radii (1.32 Å for H, and at least 2.4 Å for metals) and no surface tensions. The values in a vacuum are on the same structures. There most ions with two or more negative charges don't bind their last electrons, which only the basis holds in.", "water": "With outer waters, a water molecule's chemical potential is the step from (H₂O)₁₂ to (H₂O)₁₃, by the means of about 16 searches of each. Without them, it's that of one molecule in the continuum, at 55.34 mol/L.", "protons": "With outer waters, the proton's chemical potential is calculated, as the step from (H₂O)₁₂ to H⁺(H₂O)₁₂. Without them it isn't calculated: its hydration free energy is −1112.5 kJ/mol, which Tissandier and colleagues derived from measurements (as given by Kelly, Cramer and Truhlar, J. Phys. Chem. B 111, 408).", "properties": "Charges, spins and Wiberg's bond orders are of ωB97M-V's orbitals in SMD, in intrinsic atomic orbitals that are built on the free atoms' Hartree–Fock orbitals. The frontier levels are that calculation's too, where the lowest empty one is often a diffuse state, and the dipole is about the centre of mass.", "tests": "Of 464 species that were searched again with twice the starts, 13 came out over 14 kJ/mol lower with outer waters, which is 2.5 powers of ten in a constant, and 13 as much higher. The largest fall was 25 kJ/mol. Of 925 searches of outer waters on ions that had several, 1 ended over 25 kJ/mol above their middle one, or the lower of two. Such a stray is left out, but wouldn't be noticed in a complex with a ligand, which nearly always has only one. In 189 reactions with no outer waters, ωB97M-V/def2-QZVPPD was 2.9 kJ/mol from the main method on average (4.2% of their free energies' mean size). In 189 reactions with no outer waters, ωB97M-V by Psi4 was 0.9 kJ/mol from the main method on average (1.3% of their free energies' mean size).", "runs": "The runs below include those on rival forms, whose warnings needn't apply to the forms that are used."}, "results": [{"model": "with 12 outer waters", "equation": "[Bi(C₆H₅O₂)(H₂O)₇]²⁺ ⇌ [Bi(C₆H₄O₂)(H₂O)₃]⁺ + 4 H₂O + H⁺", "known_error": "Against 183 pKa values of complexes and oxoacids that were measured, or follow from measured constants, ωB97M-V's values with 12 outer waters were 1.6 powers of ten off on average (26% of their mean size), with a mean error of −0.3. The other methods' average misses were: PBE0-D3(BJ) 2.2, r²SCAN-D4 2.6, CCSD(T) 2.1 (on 81). Between like-charged cases that differ only in the ion or the ligand, the 1548 changes were off by 55% of their measured mean size, and 90% of the 1221 of a power of ten or more had the right sign. Within one oxidation state, the 563 changes were off by 80% of their measured mean size, and 85% of the 362 of a power of ten or more had the right sign. The check of ωB97M-V, whose marks were 2 powers of ten, 50% and 85%, was missed. For the 27 with this case's charges, the mean error was −0.4, with a standard deviation of 1.6. For the 4 with this ion, the mean error was +0.4. Too few have this ligand to give an error for those.", "scatter": "Independent searches of one solute's outer waters scatter by about 6 kJ/mol, which here is a standard deviation of about 1.4 in the value.", "pKa": {"ωB97M-V": -1.5, "PBE0-D3(BJ)": -5.9, "r²SCAN-D4": -4.6}, "agreement": "The 3 methods agree in sign, and span 4.4, or 293% of ωB97M-V's value. They share the structures and the model of the water, whose errors aren't in that spread."}, {"model": "with no outer waters", "equation": "[Bi(C₆H₅O₂)(H₂O)₆]²⁺ ⇌ [Bi(C₆H₄O₂)(H₂O)₃]⁺ + 3 H₂O + H⁺", "known_error": "Against 184 pKa values of complexes and oxoacids that were measured, or follow from measured constants, ωB97M-V's values with no outer waters were 3.7 powers of ten off on average (61% of their mean size), with a mean error of −1.6. The other methods' average misses were: PBE0-D3(BJ) 3.7, r²SCAN-D4 3.6, LC-ωPBE-D3(BJ) 3.8, CCSD(T) 4.3 (on 98). Between like-charged cases that differ only in the ion or the ligand, the 1583 changes were off by 91% of their measured mean size, and 87% of the 1256 of a power of ten or more had the right sign. Within one oxidation state, the 564 changes were off by 118% of their measured mean size, and 85% of the 363 of a power of ten or more had the right sign. The check of ωB97M-V, whose marks were 2 powers of ten, 50% and 85%, was missed. For the 27 with this case's charges, the mean error was −3.1, with a standard deviation of 2.6. For the 4 with this ion, the mean error was −2.9. Too few have this ligand to give an error for those.", "pKa": {"ωB97M-V": -9.0, "PBE0-D3(BJ)": -7.0, "r²SCAN-D4": -7.4, "LC-ωPBE-D3(BJ)": -8.0}, "agreement": "The 4 methods agree in sign, and span 2.0, or 22% of ωB97M-V's value. They share the structures and the model of the water, whose errors aren't in that spread.", "in_another_continuum": {"ωB97M-V in C-PCM": -10.6}}], "free_energy's_parts_kJ_per_mol": {"ωB97M-V energy in a vacuum": 796.4, "ωB97M-V SMD solvation": 411.7, "the protons' cited hydration": -1112.5, "B3LYP-D4 nuclear motion, with spin and symmetry": -146.9, "total with no outer waters": -51.4, "ωB97M-V change to the model with outer waters": 42.8, "total with 12 outer waters": -8.6}, "species": [{"species": "[Bi(C₆H₅O₂)(H₂O)₆]²⁺", "spin": "singlet", "coordination_number": 7, "shape": "distorted pentagonal bipyramidal", "bonds_to_the_centre": [{"donor": "phenolic O of C₆H₅O₂", "B3LYP-D4_lengths_Å": [2.175], "ωB97M-V_bond_orders": [0.57]}, {"donor": "H₂O", "B3LYP-D4_lengths_Å": [2.473, 2.477, 2.505, 2.574, 2.579, 2.723], "ωB97M-V_bond_orders": [0.26, 0.26, 0.25, 0.2, 0.2, 0.13]}], "ωB97M-V_charges_e": {"Bi": 1.82, "C₆H₅O₂": -0.54, "H₂O, on average": 0.12}, "the_ligands'_movable_protons_are_on": {"phenolic O": 1}, "most_positive_proton": {"on": "O", "ωB97M-V_charge_e": 0.434, "B3LYP-D4_bond_length_Å": 0.972}, "ωB97M-V_levels_eV": {"highest filled": -8.356, "lowest empty": 0.468}, "ωB97M-V_dipole_D": 5.55, "ωB97M-V_SMD_solvation_energy_kJ_per_mol": -878.5, "B3LYP-D4_zero_point_energy_kJ_per_mol": 642.6, "symmetry_number": 5, "searched": {"relaxations by the learned potential": 176, "constitutions ranked by DFT": 25, "forms that DFT began to relax": 9}, "other_forms": [{"form": "[Bi(C₆H₅O₂)(H₂O)₅]²⁺", "spin": "singlet", "shape": "pentagonal bipyramidal", "donors": {"phenolic OH of C₆H₅O₂": 1, "phenolic O of C₆H₅O₂": 1, "H₂O": 5}, "the_ligands'_movable_protons_are_on": {"phenolic O, bound to the centre": 1}, "free_energy_above_it_with_no_outer_waters_kJ_per_mol": {"ωB97M-V": -13.8, "PBE0-D3(BJ)": -12.0, "r²SCAN-D4": -11.1, "LC-ωPBE-D3(BJ)": -17.5}}, {"form": "[Bi(C₆H₅O₂)(H₂O)₄]²⁺", "spin": "singlet", "shape": "pentagonal pyramidal", "donors": {"phenolic OH of C₆H₅O₂": 1, "phenolic O of C₆H₅O₂": 1, "H₂O": 4}, "the_ligands'_movable_protons_are_on": {"phenolic O, bound to the centre": 1}, "free_energy_above_it_with_no_outer_waters_kJ_per_mol": {"ωB97M-V": -14.1, "PBE0-D3(BJ)": -11.3, "r²SCAN-D4": -8.5, "LC-ωPBE-D3(BJ)": -20.1}}], "B3LYP-D4_harmonic_wavenumbers_cm⁻¹": "51i 16 37 42 53 60 64 74 93 96 101 107 112 118 132 142 149 157 170 195 197 206 230 246 269 289 307 329 352 360 377 396 404 411 474 486 488 493 504 553 562 571 583 589 596 607 740 764 772 790 870 884 892 963 1006 1054 1107 1148 1174 1248 1287 1300 1375 1480 1528 1552 1570 1572 1586 1590 1616 1634 1648 3178 3183 3192 3202 3556 3600 3714 3731 3739 3754 3763 3786 3790 3799 3811 3818 3833", "B3LYP-D4_atoms_Å": "Bi 0.000 0.000 0.000; O 0.963 -1.791 3.129; C -0.039 -1.058 3.730; C -0.710 -1.513 4.864; C -1.751 -0.757 5.417; C -2.121 0.453 4.824; C -1.446 0.909 3.687; C -0.389 0.172 3.127; O 0.294 0.635 2.059; H -0.413 -2.468 5.308; H -2.270 -1.123 6.306; H -2.936 1.047 5.245; H -1.716 1.857 3.215; O 1.060 -1.075 -2.267; O 2.147 -1.045 0.658; O -0.489 -2.344 0.734; O -0.930 2.391 -0.198; O 1.843 1.581 -0.465; O -2.503 -0.170 0.601; H 1.206 -2.555 3.678; H 1.088 -2.045 -2.228; H 1.985 -0.807 -2.391; H 1.999 -1.339 1.584; H 2.349 -1.849 0.151; H -0.023 -2.472 1.587; H -1.432 -2.483 0.924; H -1.684 2.451 -0.809; H -1.280 2.672 0.664; H 1.603 2.498 -0.245; H 2.640 1.380 0.056; H -2.969 0.613 0.262; H -2.640 -0.142 1.565", "forms_compared_with_outer_waters": {"about": "Each is from its own search, and as DFT left it. Their free energies are by ωB97M-V and the learned potential's vibrations, and are unsure by about 10 kJ/mol. ", "forms": [{"form": "[Bi(C₆H₅O₂)(H₂O)₇]²⁺", "spin": "singlet", "shape": "dodecahedral", "donors": {"phenolic O of C₆H₅O₂": 1, "H₂O": 7}, "the_ligands'_movable_protons_are_on": {"phenolic O": 1}, "free_energy_kJ_per_mol": 0}, {"form": "[Bi(C₆H₅O₂)(H₂O)₅]²⁺", "spin": "singlet", "shape": "capped trigonal prismatic", "donors": {"phenolic OH of C₆H₅O₂": 1, "phenolic O of C₆H₅O₂": 1, "H₂O": 5}, "the_ligands'_movable_protons_are_on": {"phenolic O, bound to the centre": 1}, "free_energy_kJ_per_mol": 12}, {"form": "[Bi(C₆H₅O₂)(H₂O)₆]²⁺", "spin": "singlet", "shape": "pentagonal bipyramidal", "donors": {"phenolic O of C₆H₅O₂": 1, "H₂O": 6}, "the_ligands'_movable_protons_are_on": {"phenolic O": 1}, "free_energy_kJ_per_mol": 29}]}, "its_clusters_with_outer_waters": [{"its_form_in_this_cluster": {"form": "[Bi(C₆H₅O₂)(H₂O)₇]²⁺", "spin": "singlet", "shape": "dodecahedral", "donors": {"phenolic O of C₆H₅O₂": 1, "H₂O": 7}, "the_ligands'_movable_protons_are_on": {"phenolic O": 1}}, "hydrogen_bonds_given_to_the_outer_waters": 12, "hydrogen_bonds_taken_from_them": 5, "ωB97M-V_charge_on_them_e": 0.54, "B3LYP-D4_bonds_to_the_centre_Å": {"phenolic O of C₆H₅O₂": [2.305], "H₂O": [2.455, 2.495, 2.544, 2.579, 2.607, 2.683, 2.688]}, "ωB97M-V_chemical_potential_less_that_with_no_outer_waters_kJ_per_mol": -28.8}], "the_first_cluster's_B3LYP-D4_atoms_Å": "Bi 0.000 0.000 0.000; O 0.334 -1.892 3.347; C -0.948 -1.479 3.615; C -1.810 -2.215 4.431; C -3.128 -1.784 4.635; C -3.578 -0.611 4.021; C -2.714 0.124 3.204; C -1.392 -0.295 2.977; O -0.561 0.416 2.196; H -1.446 -3.132 4.900; H -3.794 -2.368 5.275; H -4.603 -0.265 4.177; H -3.049 1.042 2.716; O 0.747 -1.579 -2.044; O 1.992 -0.649 1.444; O -0.326 -2.487 0.713; O -0.484 2.415 0.400; O 2.063 1.388 -0.687; O -2.406 -0.421 -0.246; H 0.610 -2.671 3.906; H 1.078 -2.454 -1.742; H 1.438 -1.212 -2.649; H 1.571 -1.055 2.230; H 2.574 -1.342 1.048; H 0.023 -2.485 1.631; H -1.284 -2.704 0.813; H -1.159 2.802 -0.213; H -0.906 2.350 1.275; H 2.323 1.967 0.082; H 2.836 0.794 -0.853; H -3.018 0.349 -0.088; H -2.737 -1.168 0.303; O -0.876 1.041 -2.313; H -0.071 1.374 -2.790; H -1.216 0.277 -2.837; O 2.688 -0.488 -3.632; H 3.369 -0.451 -2.915; H 3.079 -1.002 -4.354; O 4.122 -0.311 -1.343; H 4.031 -1.139 -0.809; H 5.042 -0.023 -1.244; O 3.567 -2.495 0.187; H 2.908 -3.146 -0.159; H 4.228 -3.004 0.679; O -4.088 1.664 0.025; H -4.110 2.021 0.926; H -3.573 2.321 -0.500; O 2.773 2.884 1.433; H 2.520 3.812 1.316; H 2.223 2.558 2.193; O -2.321 3.109 -1.469; H -1.878 2.388 -1.989; H -2.328 3.903 -2.024; O -3.017 -2.718 1.141; H -3.227 -2.670 2.089; H -3.620 -3.378 0.768; O 1.200 -3.946 4.814; H 0.865 -4.804 4.508; H 2.166 -4.028 4.764; O 1.287 1.855 3.463; H 0.580 1.313 3.014; H 0.808 2.527 3.971; O 1.460 1.998 -3.299; H 1.743 2.001 -2.356; H 1.900 1.191 -3.643; O -1.574 -1.354 -3.462; H -1.402 -1.467 -4.409; H -0.733 -1.616 -3.013; O 1.456 -3.899 -0.754; H 1.294 -4.824 -0.993; H 0.721 -3.617 -0.158"}, {"species": "[Bi(C₆H₄O₂)(H₂O)₃]⁺", "spin": "singlet", "coordination_number": 5, "shape": "irregular, and nearest to square pyramidal", "opposite_each_other": ["H₂O and H₂O", "H₂O and phenolic O of C₆H₄O₂"], "bonds_to_the_centre": [{"donor": "phenolic O of C₆H₄O₂", "B3LYP-D4_lengths_Å": [2.153, 2.189], "ωB97M-V_bond_orders": [0.62, 0.57]}, {"donor": "H₂O", "B3LYP-D4_lengths_Å": [2.497, 2.499, 2.569], "ωB97M-V_bond_orders": [0.25, 0.25, 0.2]}], "ωB97M-V_charges_e": {"Bi": 1.79, "C₆H₄O₂": -1.2, "H₂O, on average": 0.14}, "most_positive_proton": {"on": "O", "ωB97M-V_charge_e": 0.436, "B3LYP-D4_bond_length_Å": 0.973}, "ωB97M-V_levels_eV": {"highest filled": -7.902, "lowest empty": 0.449}, "ωB97M-V_dipole_D": 12.7, "ωB97M-V_SMD_solvation_energy_kJ_per_mol": -374.4, "B3LYP-D4_zero_point_energy_kJ_per_mol": 415.0, "symmetry_number": 1, "searched": {"relaxations by the learned potential": 352, "constitutions ranked by DFT": 53, "forms that DFT began to relax": 14}, "other_forms": [{"form": "[Bi(C₆H₄O₂)(H₂O)₅]⁺", "spin": "singlet", "shape": "pentagonal bipyramidal", "donors": {"phenolic O of C₆H₄O₂": 2, "H₂O": 5}, "free_energy_above_it_with_no_outer_waters_kJ_per_mol": {"ωB97M-V": 6.2, "PBE0-D3(BJ)": 8.3, "r²SCAN-D4": 2.1, "LC-ωPBE-D3(BJ)": 12.5}}, {"form": "[Bi(C₆H₄O₂)(H₂O)₄]⁺", "spin": "singlet", "shape": "octahedral", "donors": {"phenolic O of C₆H₄O₂": 2, "H₂O": 4}, "free_energy_above_it_with_no_outer_waters_kJ_per_mol": {"ωB97M-V": 6.2, "PBE0-D3(BJ)": 6.5, "r²SCAN-D4": 4.1, "LC-ωPBE-D3(BJ)": 9.1}}], "B3LYP-D4_harmonic_wavenumbers_cm⁻¹": "35 46 61 65 74 76 84 88 90 135 196 205 208 230 254 256 321 389 442 444 471 474 529 540 542 546 575 617 632 755 762 804 870 874 953 995 1043 1110 1145 1210 1278 1283 1356 1477 1504 1564 1570 1571 1620 1633 3174 3182 3190 3197 3727 3728 3741 3805 3806 3820", "B3LYP-D4_atoms_Å": "Bi 0.000 0.000 0.000; O -1.866 0.161 1.063; C -2.906 0.563 0.292; C -4.193 0.717 0.816; C -5.242 1.133 -0.015; C -5.005 1.395 -1.369; C -3.718 1.245 -1.902; C -2.662 0.831 -1.081; O -1.401 0.673 -1.542; H -4.362 0.509 1.875; H -6.246 1.251 0.401; H -5.822 1.719 -2.018; H -3.518 1.446 -2.958; O 0.249 2.399 0.649; O -0.754 -2.365 -0.282; O 0.498 -0.745 2.408; H -0.508 2.692 1.186; H 1.034 2.558 1.201; H -0.582 -2.713 -1.174; H -1.717 -2.440 -0.156; H -0.173 -0.424 3.034; H 1.344 -0.404 2.742", "forms_compared_with_outer_waters": {"about": "Each is from its own search, and as DFT left it. Their free energies are by ωB97M-V and the learned potential's vibrations, and are unsure by about 10 kJ/mol. ", "forms": [{"form": "[Bi(C₆H₄O₂)(H₂O)₃]⁺", "spin": "singlet", "shape": "square pyramidal", "donors": {"phenolic O of C₆H₄O₂": 2, "H₂O": 3}, "free_energy_kJ_per_mol": 0}, {"form": "[Bi(C₆H₄O₂)(H₂O)₅]⁺", "spin": "singlet", "shape": "capped trigonal prismatic", "donors": {"phenolic O of C₆H₄O₂": 2, "H₂O": 5}, "free_energy_kJ_per_mol": 2}]}, "its_clusters_with_outer_waters": [{"hydrogen_bonds_given_to_the_outer_waters": 6, "hydrogen_bonds_taken_from_them": 5, "ωB97M-V_charge_on_them_e": 0.2, "B3LYP-D4_bonds_to_the_centre_Å": {"phenolic O of C₆H₄O₂": [2.197, 2.256], "H₂O": [2.409, 2.438, 2.484]}, "ωB97M-V_chemical_potential_less_that_with_no_outer_waters_kJ_per_mol": -20.1}], "the_first_cluster's_B3LYP-D4_atoms_Å": "Bi 0.000 0.000 0.000; O -2.009 0.372 0.808; C -2.789 1.196 0.064; C -4.048 1.607 0.513; C -4.822 2.470 -0.277; C -4.337 2.918 -1.509; C -3.074 2.511 -1.961; C -2.294 1.654 -1.180; O -1.054 1.255 -1.551; H -4.410 1.246 1.478; H -5.805 2.788 0.078; H -4.939 3.590 -2.125; H -2.680 2.860 -2.918; O 0.548 2.147 0.946; O -0.978 -2.117 -0.709; O 0.106 -0.988 2.276; H -0.247 2.718 1.142; H 1.076 2.131 1.785; H -1.158 -2.174 -1.691; H -1.843 -2.255 -0.238; H -0.496 -0.453 2.865; H 1.028 -0.853 2.640; O -1.420 -2.258 -3.339; H -1.210 -1.355 -3.694; H -0.792 -2.857 -3.770; O -0.961 0.312 -4.087; H -0.084 0.500 -4.454; H -0.953 0.710 -3.180; O -0.746 2.927 4.117; H -1.007 3.401 3.301; H -1.179 2.046 4.017; O 1.751 2.221 3.380; H 0.884 2.514 3.776; H 2.379 2.943 3.538; O -3.076 -1.675 4.667; H -2.574 -2.324 4.122; H -4.004 -1.798 4.415; O -1.527 3.785 1.496; H -1.424 4.422 0.739; H -2.356 3.312 1.316; O 2.525 -0.392 3.224; H 2.734 -0.773 4.090; H 2.323 0.560 3.396; O -1.140 5.335 -0.687; H -0.593 6.118 -0.528; H -0.577 4.731 -1.235; O -1.504 -3.163 2.939; H -0.770 -2.553 2.702; H -1.116 -4.048 3.009; O -1.792 0.462 3.515; H -2.097 0.518 2.580; H -2.354 -0.222 3.953; O -3.153 -2.169 0.909; H -2.900 -1.228 1.022; H -2.686 -2.629 1.641; O 0.340 3.538 -2.151; H -0.100 2.678 -1.943; H 1.221 3.466 -1.755"}], "run_times": ["a search by a learned potential (OrbMol-v2, with a cheap continuum), with single points and forces by B3LYP-D4 in C-PCM water in PySCF, 2 runs (34 to 35 atoms): 1,294 to 1,378 s each on 8 vCPUs (AMD EPYC).", "relaxation of the likeliest forms by B3LYP-D4 in C-PCM water, in PySCF, 2 runs (31 to 35 atoms): 697 to 2,057 s each on 16 vCPUs (AMD EPYC).", "a search by a learned potential (OrbMol-v2, with a cheap continuum), with single points by B3LYP-D4 in C-PCM water in PySCF, 2 runs (3 to 28 atoms): 18 to 777 s each on 8 vCPUs (AMD EPYC).", "relaxation of the likeliest forms by B3LYP-D4 in C-PCM water, in PySCF (3 atoms): 17 s on 4 vCPUs (AMD EPYC).", "vibrations by B3LYP-D4 in C-PCM water, in PySCF (3 atoms): 5 s on 4 vCPUs (AMD EPYC).", "def2-TZVPD single points in PySCF, in four functionals in SMD water, and in ωB97M-V also in C-PCM and a vacuum, 4 runs (3 to 22 atoms): 11 to 756 s each on 4 vCPUs (AMD EPYC).", "def2-TZVPD single points in PySCF, in four functionals in SMD water, and in ωB97M-V also in C-PCM and a vacuum, 9 runs (25 to 35 atoms): 618 to 2,270 s each on 8 vCPUs (AMD EPYC, Intel Xeon).", "vibrations by B3LYP-D4 in C-PCM water, in PySCF, 6 runs (22 to 32 atoms): 473 to 1,646 s each on 16 vCPUs (AMD EPYC, Intel Xeon).", "a search for forms with more bound waters by a learned potential (OrbMol-v2, with a cheap continuum), with single points by B3LYP-D4 in C-PCM water in PySCF, 2 runs (31 to 35 atoms): 151 to 220 s each on 8 vCPUs (AMD EPYC).", "a search of outer waters by a learned potential (OrbMol-v2, with a cheap continuum), 6 runs (58 to 71 atoms): 1,016 to 2,306 s each on 32 vCPUs (AMD EPYC, Intel Xeon).", "relaxation with outer waters by B3LYP-D4 in C-PCM water, in PySCF, 5 runs (64 to 71 atoms): 1,253 to 4,249 s each on 32 vCPUs (AMD EPYC, Intel Xeon).", "def2-TZVPD single points in PySCF, in three functionals in SMD water, 5 runs (58 to 68 atoms): 1,233 to 2,705 s each on 32 vCPUs (AMD EPYC, Intel Xeon).", "def2-TZVPD single points in PySCF, in three functionals in SMD water (71 atoms): 1,105 s on 60 vCPUs (AMD EPYC).", "vibrations with outer waters by B3LYP-D4 in C-PCM water, in PySCF, 8 runs (58 to 71 atoms): 1,767 to 5,405 s each on 32 vCPUs (AMD EPYC, Intel Xeon).", "relaxation of the likeliest forms by B3LYP-D4 in C-PCM water, in PySCF, 2 runs (25 to 28 atoms): 264 to 873 s each on 8 vCPUs (AMD EPYC, Intel Xeon).", "relaxation with outer waters by B3LYP-D4 in C-PCM water, in PySCF (58 atoms): 821 s on 16 vCPUs (AMD EPYC)."]}